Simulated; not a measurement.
{"formula": "Ba2BiO4", "space_group": "P1", "property": "point defect", "of": {"defect": "Bi vacancy", "site": ["Bi", "1a", 0.6667, 0.6575, 0.3515]}, "method": {"name": "HSE06 supercell at one k-point, with the atoms held where r²SCAN left them after a search in PBEsol, and corrected for its size", "program": "VASP 6.6.1, with our DFT code for the band gap and the permittivities, and pydefect 0.10.1 for the correction", "known_error": "This sort of defect wasn't checked systematically, but donors' levels deeper than 0.1 eV were 0.3 eV from measured ones on average, and anion vacancies' 0.5 eV."}, "caution": "Some of these results are doubtful; see the notes after them.", "structure": {"cell": {"a": 6.223, "b": 6.202, "c": 14.113, "alpha": 102.58, "beta": 102.72, "gamma": 90.15}, "sites": [["Ba", "1a", 0, 0, 0], ["Ba", "1a", 0.0765, 0.5949, 0.2049], ["Ba", "1a", 0.2571, 0.7192, 0.4988], ["Ba", "1a", 0.3608, 0.33, 0.7046], ["Ba", "1a", 0.4715, 0.4784, 0.9981], ["Ba", "1a", 0.6008, 0.0655, 0.2035], ["Ba", "1a", 0.7262, 0.2461, 0.4979], ["Ba", "1a", 0.8286, 0.8477, 0.7054], ["Bi", "1a", 0.1631, 0.1576, 0.3516], ["Bi", "1a", 0.413, 0.9102, 0.8515], ["Bi", "1a", 0.6667, 0.6575, 0.3515], ["Bi", "1a", 0.916, 0.408, 0.8518], ["O", "1a", 0.0535, 0.4441, 0.023], ["O", "1a", 0.0491, 0.0437, 0.1922], ["O", "1a", 0.1678, 0.1463, 0.8376], ["O", "1a", 0.1688, 0.6629, 0.84], ["O", "1a", 0.2688, 0.275, 0.5112], ["O", "1a", 0.3658, 0.8406, 0.6916], ["O", "1a", 0.3941, 0.3863, 0.3307], ["O", "1a", 0.4061, 0.9184, 0.3534], ["O", "1a", 0.4531, -0.003, 0.0111], ["O", "1a", 0.63, 0.6256, 0.1806], ["O", "1a", 0.6601, 0.1586, 0.8648], ["O", "1a", 0.6593, 0.6765, 0.8617], ["O", "1a", 0.7124, 0.6956, 0.5205], ["O", "1a", 0.7844, 0.2838, 0.683], ["O", "1a", 0.9218, 0.398, 0.3492], ["O", "1a", 0.9362, 0.9281, 0.3752]], "relaxed_in": "r²SCAN", "starting_structure": "a guess, made by putting other elements into another crystal's structure, and relaxing or resizing it with learned potentials"}, "values": {"host_band_gap_eV": 0.66, "stable_charges": null, "transition_levels": [{"charges": "0/-1", "above_valence_band_eV": null, "below_conduction_band_eV": null}, {"charges": "-1/-2", "above_valence_band_eV": null, "below_conduction_band_eV": null}, {"charges": "-2/-3", "above_valence_band_eV": null, "below_conduction_band_eV": null}]}, "ground_state": {"method": "r²SCAN", "program": "our DFT code", "energy_above_hull_meV_per_atom": 0, "magnetic_order": "none"}, "notes_on_the_results": {"notes": ["Charges from +3 to −3 were calculated, in a supercell of 112 atoms whose images lie 12.4 Å apart. There, at one mean-value k-point, away from Γ, VASP relaxed 16 defect structures with PBEsol, and then, with r²SCAN, the best at each charge that the defect held. A relaxation stops, often at its first step in the second functional, once it is predicted to gain under 4 meV more in the first or 8 meV in the second, and that gain is counted. One that runs out of steps may have up to 50 meV left. The size correction (after Kumagai and Oba) uses a static permittivity of 20 to 31 by axis. Of three sites it is on the one that is lowest at a charge of +1, by 0.02 and 0.06 eV in PBEsol. Its other charges were started only there, and on another site its levels may differ. Of the four sites that Bi has, only three were calculated.", "VASP then ran HSE06 on two of the defect's structures and on the perfect cell, with the atoms held. Those are the states that were stable in r²SCAN or might become so, and the hybrid hasn't tested any other charge. The valence-band top is the perfect cell's highest level, moved by r²SCAN's step from its k-point to the true top, and the gap of 0.7 eV is HSE06's by our DFT code. These values leave out spin–orbit coupling, which narrows the ground state's gap by 0.06 eV.", "As the Fermi level rises through the gap, the defect's charge seems to go from 0 to −1, then −2, then −3. (0/−1) isn't settled: at a charge of 0, a further hole may well be held like the one before it, but this method can't show by how much. (−1/−2) isn't settled: at a charge of −1, a further hole may well be held like the one before it, but this method can't show by how much. (−2/−3) isn't settled: at a charge of −2, not every starting structure settled in the search for a distortion that traps its hole. It isn't known whether the defect can turn positive.", "Counting from the valence-band top, the study from r²SCAN's energies, in the same gap, has (0/−1) not settled; (−1/−2) not settled; (−2/−3) not settled. Not all of that study's levels are settled.", "At a charge of −3, its 6 nearest O (at first 2.26 to 2.34 Å away) move by up to 0.3 Å outwards.", "In HSE06 some of the charge is in a band at a charge of −2, so that state is left out.", "These further numbers aren't settled. A state at a charge of −2 isn't counted, since some of the charge is in a band. If it is counted, then by HSE06's own states, at −2 and −3, (−2/−3) lies 0.22 eV above the valence-band top. The energy of so spread a hole depends on the cell. At its one k-point, the perfect crystal's highest filled level lies 0.07 eV below the valence-band top, and the hole gains up to 0.06 eV by exchange with itself.", "The study in r²SCAN has these doubts, which the hybrid hasn't tested. Two or more of the vacancy's holes can bond the anions around it in many ways, and the search began from few of those. In our tests on cations' vacancies a wider one lowered some states by over 1 eV, and changed the stable charges of 25 of 38, mostly by adding a positive one low in the gap. So at the charges that hold that many holes the energy may be too high, and a stable charge or a level may be missing or wrong. A separate search, for the crystal's doping limits, found this defect lower, with a formation energy at the valence-band top of 1.57 eV at a charge of −3 and 2.76 eV at −5, though perhaps on another site. So a stable charge or a level may be missing or wrong here.", "The remaining notes are on the crystal's structure and ground state.", "In r²SCAN, a gap as narrow as this crystal's is often half the real one, or less."]}, "run_times": {"this_property": ["Our DFT code, r²SCAN single point (28 atoms, 24 k-points): 12 s on 16 vCPUs (AMD EPYC).", "Our DFT code, HSE06 single point with band energies (28 atoms, 32 k-points, bands at 4 k-points): 8.2 min on 32 vCPUs (AMD EPYC).", "Our DFT code, r²SCAN single point with band energies (28 atoms, 50 k-points, bands at 4 k-points): 29 s on 16 vCPUs (AMD EPYC).", "Our DFT code, r²SCAN DFPT Γ-point phonons, permittivity and Born charges with their ground state (28 atoms, 50 k-points, 147-point k-mesh for the density and further k-points of its own for the field's response): 24 min on 16 vCPUs (AMD EPYC).", "pydefect, finite-size charge corrections, 22 runs: 2 to 4 s each on 4 vCPUs (AMD EPYC), summing to 61 s.", "Its runs, timed or not, include those on the perfect crystal, and the semilocal search for the defect's structures."]}}